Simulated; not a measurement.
{"formula": "KDyS2", "space_group": "R-3m", "property": "infrared spectrum", "method": {"name": "r²SCAN+rVV10, from the harmonic vibrations at Γ and the Born charges, with the response to a field in r²SCAN", "program": "our DFT code", "known_error": "In our tests of r²SCAN on 200 measured infrared and Raman lines of 41 crystals, half of the frequencies were within 1.6% and nine in ten within 7%, soft ones worst, but no intensity was compared with a measurement; none of those tests used our PAW files with 4f in the core."}, "notes": ["By symmetry, the optical modes are A1g + Eg, seen in Raman spectra alone; and 2A2u + 2Eu, seen in infrared spectra alone.", "Only a few kinds of bond are examined in naming a mode's motion, so it may also stretch others.", "The lines are at their harmonic, transverse frequencies. Stability away from Γ wasn't calculated. Intensities are areas, averaged over directions and for a mole of the formula as it's written. A relative one has the largest as 100, and is null where symmetry forbids the line. Brackets give the direction of the field that is absorbed. Only the main shares of the kinetic energy are given.", "The remaining notes are on the crystal's structure and ground state.", "Dy is calculated as trivalent, with its 4f electrons held in the core, so their moment and levels are left out. Its PAW file is pslibrary's, regenerated with an added f projector that was set by agreement with VASP.", "The gap in r²SCAN+rVV10 is usually too narrow, but the 4f levels that are left out, above all Pr's and Tb's, can really lie inside a wide gap, and make the real one narrower still."], "caution": "The crystal's structure or ground state is in some doubt; see the notes after the results.", "structure": {"cell": {"a": 4.016, "c": 21.791}, "sites": [["K", "3a", 0, 0, 0], ["Dy", "3b", 0, 0, 0.5], ["S", "6c", 0, 0, 0.2347]], "relaxed_in": "r²SCAN+rVV10", "starting_structure": "a measured one from the Crystallography Open Database"}, "values": {"infrared_active_lines": 4, "strongest_line_cm-1": 185, "its_intensity_km_per_mol": 1098, "total_intensity_km_per_mol": 1398, "highest_polar_longitudinal_frequency_cm-1": 304, "lines": [{"frequency_cm-1": 105, "symmetry": "Eu (⊥ c)", "relative_intensity": 1, "raman_active": false, "kinetic_energy": "K 76%, Dy 23%"}, {"frequency_cm-1": 171, "symmetry": "A2u (∥ c)", "relative_intensity": 8, "raman_active": false, "kinetic_energy": "K 85%"}, {"frequency_cm-1": 185, "symmetry": "Eu (⊥ c)", "relative_intensity": 100, "raman_active": false, "kinetic_energy": "S 75%, Dy 16%", "motion": "stretches Dy–S"}, {"frequency_cm-1": 220, "symmetry": "Eg", "relative_intensity": null, "raman_active": true, "kinetic_energy": "S 100%", "motion": "stretches Dy–S"}, {"frequency_cm-1": 244, "symmetry": "A2u (∥ c)", "relative_intensity": 19, "raman_active": false, "kinetic_energy": "S 72%, Dy 28%", "motion": "stretches Dy–S"}, {"frequency_cm-1": 280, "symmetry": "A1g", "relative_intensity": null, "raman_active": true, "kinetic_energy": "S 100%"}]}, "ground_state": {"method": "r²SCAN+rVV10", "program": "our DFT code", "energy_above_hull_meV_per_atom": 0, "magnetic_order_without_4f_moments": "none"}, "notes_on_the_results": {"notes": ["The Born charges, as means over directions and each element's atoms, are 1.23 for K, 3.48 for Dy and −2.35 for S. A line's dipole needn't follow from the mean Born charges, since their principal values run from 1.00 to 1.67 for K, from 1.92 to 4.26 for Dy and from −2.63 to −1.80 for S.", "The remaining notes are on the crystal's structure and ground state.", "Learned potentials relaxed some other structures of this formula and put them higher, and DFT didn't calculate them, so one may still be lower."]}, "run_times": {"this_property": ["Our DFT code, r²SCAN+rVV10 finite-difference Γ-point phonons with their ground state (4 atoms, 108 k-points): 3.5 min on 4 vCPUs (AMD EPYC).", "Our DFT code, r²SCAN DFPT permittivity and Born charges with their ground state (4 atoms, 108 k-points, 256-point k-mesh for the field's response in a reduced basis, 400-point k-mesh for the sum of the electric susceptibility): 89 s on 4 vCPUs (AMD EPYC).", "Together these used 20 vCPU-minutes."]}}